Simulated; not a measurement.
{"formula": "Fe8O9", "space_group": "P-1", "property": "Bader charges", "method": {"name": "r²SCAN+U (U = 2.5 eV on Fe), with Bader's analysis of the density", "program": "our DFT code", "known_error": "In our tests on over 100 crystals, our DFT code's and VASP's mean charges of an element differed by 0.01 e in the median, and by about 0.3 e at most, in perchlorates, where our DFT code's match a calculation with all the electrons."}, "notes": ["Sites are numbered by element in the order of the structure's list, and are given only where an element's atoms differ by 0.05 e or more.", "A Bader charge is not an oxidation state: in a salt it's usually smaller, and in an alloy it also counts how the atoms share the space.", "Our own script averages the atoms' charges, and gives any maximum of the density on a bond between two like atoms of a non-metal or metalloid to those atoms.", "The remaining notes are on the crystal's structure and ground state.", "In our tests on oxides, the gap in r²SCAN with a U missed measured ones by 0.5 eV on average, and was about as often too wide as too narrow.", "r²SCAN+U can choose the wrong magnetic order, or give one to a crystal that really has none."], "caution": "The crystal's structure or ground state is in some doubt; see the notes after the results.", "structure": {"cell": {"a": 6.1, "b": 6.777, "c": 9.145, "alpha": 103.23, "beta": 90.32, "gamma": 102.65}, "sites": [["Fe", "1a", 0, 0, 0], ["Fe", "1d", 0.5, 0, 0], ["Fe", "2i", 0.006, 0.0093, 0.3306], ["Fe", "2i", 0.1641, 0.6582, 0.4374], ["Fe", "2i", 0.1685, 0.6723, 0.779], ["Fe", "2i", 0.1719, 0.6542, 0.1122], ["Fe", "2i", 0.3368, 0.335, 0.8885], ["Fe", "2i", 0.3409, 0.3334, 0.5586], ["Fe", "2i", 0.4879, 0.0194, 0.3329], ["O", "2i", 0.061, 0.3446, 0.0535], ["O", "2i", 0.0681, 0.3364, 0.7216], ["O", "2i", 0.0814, 0.3452, 0.4113], ["O", "2i", 0.2197, 0.9689, 0.1608], ["O", "2i", 0.2363, 0.9892, 0.5076], ["O", "2i", 0.2687, 0.0143, 0.8436], ["O", "2i", 0.3891, 0.6692, 0.6029], ["O", "2i", 0.3929, 0.652, 0.9563], ["O", "2i", 0.4092, 0.6929, 0.2902]], "relaxed_in": "r²SCAN+U (U = 2.5 eV on Fe)", "starting_structure": "a calculated one from the Materials Project"}, "values": {"mean_charges_e": {"Fe": 1.55, "O": -1.37}, "charges_of_unlike_sites_e": {"Fe1": 1.45, "Fe2": 1.43, "Fe3": 1.43, "Fe4": 1.87, "Fe5": 1.44, "Fe6": 1.86, "Fe7": 1.45, "Fe8": 1.45, "Fe9": 1.43, "O1": -1.34, "O2": -1.39, "O3": -1.35, "O4": -1.37, "O5": -1.4, "O6": -1.42, "O7": -1.37, "O8": -1.35, "O9": -1.37}, "mean_basin_volumes_Å3": {"Fe": 8.9, "O": 12.0}}, "ground_state": {"method": "r²SCAN+U", "program": "our DFT code", "energy_above_hull_meV_per_atom": 46, "magnetic_order": "antiferromagnetic"}, "notes_on_the_results": {"notes": ["The remaining notes are on the crystal's structure and ground state.", "The crystal's relaxation began in space group P1 with 34 atoms in the primitive cell, and ended within 0.03 Å of the higher symmetry of space group P-1.", "The lowest calculated mixture of competing phases rests on the fitted energy of Fe, with which that metal's compounds are usually off by 0.1 eV for each of its atoms, and seldom by over 0.3. Alloys and other metal-rich compounds of Fe are left out in r²SCAN+U, and one of them might lower the mixture."]}, "run_times": {"this_property": ["Our DFT code, r²SCAN+U single point with Bader charges (68 atoms, 60 k-points, spin-polarised): 11 min on 32 vCPUs (AMD EPYC)."]}}